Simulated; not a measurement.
{"material": "amorphous SiO₂/largely crystalline HfO₂ with an oxide layer of 75% Zr and 25% Nd", "family": "dipole layers between amorphous silica and largely crystalline hafnia", "design": {"dopant": "Zr", "codopant": "Nd", "share": 25}, "added_cations_1e14_per_cm2": {"Nd": 1.81, "Zr": 5.44}, "method": "Learned potentials made this structure. NEP89 quenched the two films, and PET-MAD relaxed them, and then, with every mass set to 25 u, melted the middle of the stack at 5000 K, held it at 3200 K for 4.5 ps, cooled it to 1400 K in 9 ps and then to 100 K, and relaxed it. r²SCAN in our DFT code at 500 eV (PAW, Γ point, dipole correction) then relaxed it for up to 12 steps, towards 0.12 eV/Å. Atoms tagged 0 stayed where the potentials put them, and those tagged 2 moved as one body. The undoped stacks' and crystalline oxides' values were calculated beforehand in our DFT code, with the same PAW files. A threshold shift is the vacuum step of a blank, which is the same stack with a layer of HfO₂, less this stack's. The learned potential is poor for open 4f shells, so it melted La in place of Nd, and only the DFT relaxation tells the two apart. There Nd is trivalent, with its 4f electrons held in the core, so their levels are left out of the gap.", "check_against_measurements": "This method missed its check: for six elements, differences between mean shifts were 0.32 V off, where 0.25 was allowed and predicting no change gives 0.44. That supports a large change's direction, and not its size. The other quantities are unchecked. No measured shift was compared for Nd. No measured shift was compared for Zr.", "limits": "There is no silicon channel, gate metal or fixed charge, and the layer was put at the interface by hand. The potentials have no explicit long-range electrostatics. PET-MAD's energies favour large dipoles more than r²SCAN's do, so it probably exaggerates differences between layers. The slab's free faces can set its gap. The melt's height is fixed by an assumed volume for each oxide, which the added thickness mostly repeats.", "note": "This is one small glass. Its step scatters from glass to glass by 0.6 to 1.2 V, depending on the layer, so only the mean of many is a prediction. A state's shares are as our DFT code divides it among the atoms, and another division would give other shares.", "caution": "Some of these results are doubtful; see the notes after them.", "zero_of_the_shifts": "The blank only adds HfO₂ to HfO₂, which should shift nothing, yet its vacuum step lies 0.26 ± 0.05 V from that of the stack with no layer, for an unknown cause. So the zero of these shifts is unsure by about that much, and those from the blank were mostly more negative than the measured ones. This layer's mean shift is negative from the blank and positive from the stack with no layer, so the calculation doesn't show which way it moves a threshold.", "threshold_shift_of_all_cells_V": {"mean": -0.208, "standard_error": 0.073, "cells": 128, "mean_from_the_stack_with_no_layer": 0.056}, "r2SCAN": {"vacuum_step_hafnia_less_silica_eV": -1.952, "slab_gap_eV": 3.929, "highest_filled_state_shares": {"Si": 0.0, "O": 0.95, "Hf": 0.03, "Nd": 0.0, "Zr": 0.01}, "lowest_empty_state_shares": {"Si": 0.01, "O": 0.4, "Hf": 0.4, "Nd": 0.01, "Zr": 0.18}, "threshold_shift_V": -0.353, "largest_force_left_eV_per_angstrom": 0.119, "dopants": {"Nd": {"effective_coordination_number": 6.35, "oxygen_bond_angstrom": 2.455, "share_of_its_oxygens_on_Si": 0.58, "share_of_its_oxygens_on_Hf": 0.33}, "Zr": {"effective_coordination_number": 5.12, "oxygen_bond_angstrom": 2.077, "share_of_its_oxygens_on_Si": 0.44, "share_of_its_oxygens_on_Hf": 0.44}}, "Si_O_Si_bridges": 42, "oxygens_on_one_Si": 12, "O_O_bonds": 0}, "structure_from_the_learned_potentials": {"cell_angstrom": [10.5, 10.5, 29.0], "elements": "Si O Si Si Si O O Si O O Si O O O O O Si O Si O O O O Si O Si Si O O O O Si O O O Si Si Si O O O Si Si Si Si O Si O O O O O O Si O O Si O O O O O O O O O Si O O Si O O Hf Hf O O O O Hf O Hf O O O O O O O Hf O O O O Hf Hf O O O Hf Hf O O Hf Hf O O O Hf O O O O O O O Hf Hf O Hf O O O O O O O O Hf O Hf O Hf Hf O O Hf O Hf O Hf O Hf Hf O Nd Nd O O Zr Zr O O O Zr O Zr O O O Zr Zr O O O O O O", "tags": "00010100000110000111010101100011010000111011011010101100001101001110101121222121112211121121222212212221221122112221221111221112121121122122111111111111111111111111111", "positions_angstrom": [[4.517, 4.554, 6.097], [3.075, 4.313, 6.79], [4.161, 9.939, 6.114], [0.778, 9.799, 11.31], [8.043, 7.101, 6.18], [4.511, 0.658, 10.068], [4.951, 3.144, 5.441], [3.866, 0.668, 8.595], [1.1, 3.578, 8.457], [8.564, 9.489, 8.546], [5.426, 1.963, 6.458], [7.301, 0.588, 9.992], [9.784, 1.737, 12.399], [9.339, 2.092, 8.185], [1.422, 2.11, 6.35], [8.844, 5.83, 5.583], [1.598, 0.598, 6.93], [5.991, 0.612, 12.191], [5.054, 0.787, 13.528], [8.225, 9.231, 11.416], [9.036, 8.365, 6.242], [3.217, 3.988, 13.529], [6.899, 2.22, 7.023], [6.773, 6.831, 13.58], [2.257, 0.732, 8.409], [5.493, 7.369, 10.804], [8.589, 10.01, 10.066], [7.51, 6.721, 7.677], [4.508, 1.939, 7.811], [8.569, 0.456, 6.288], [3.966, 7.308, 11.309], [2.546, 7.464, 12.054], [5.689, 4.797, 7.204], [4.262, 4.189, 16.009], [2.621, 10.382, 5.895], [6.006, 6.187, 7.976], [9.541, 4.578, 6.299], [8.461, 1.982, 6.804], [5.756, 8.934, 10.466], [5.738, 6.337, 9.569], [1.619, 0.662, 11.764], [9.264, 9.726, 7.078], [1.832, 4.829, 13.265], [3.865, 3.201, 14.786], [1.624, 3.633, 6.904], [3.669, 0.024, 13.458], [0.551, 0.874, 12.991], [5.227, 0.574, 5.643], [10.225, 10.27, 10.184], [0.638, 4.596, 6.04], [0.786, 3.747, 12.672], [5.017, 7.252, 7.255], [0.072, 3.12, 16.492], [5.907, 0.042, 10.639], [9.304, 4.631, 7.932], [4.519, 5.859, 5.106], [5.155, 7.275, 5.629], [0.322, 10.137, 7.123], [10.484, 9.792, 12.797], [2.656, 8.021, 13.564], [6.736, 7.377, 5.245], [7.677, 9.293, 16.365], [4.384, 8.617, 5.208], [4.37, 9.854, 7.754], [1.613, 8.447, 11.113], [9.79, 3.539, 10.412], [9.834, 3.351, 12.033], [8.979, 3.137, 5.782], [5.514, 7.465, 14.434], [10.008, 3.449, 8.817], [5.112, 2.314, 14.136], [8.686, 4.088, 12.844], [3.657, 2.907, 22.374], [1.918, 6.538, 19.763], [8.9, 1.496, 21.888], [3.659, 1.534, 23.848], [1.91, 4.024, 22.072], [3.559, 0.126, 19.677], [0.158, 2.91, 22.369], [7.074, 2.636, 20.233], [5.426, 1.232, 19.771], [8.201, 1.868, 14.782], [5.406, 1.496, 21.888], [3.655, 6.794, 23.819], [0.242, 5.362, 19.926], [8.962, 7.794, 18.266], [5.377, 7.937, 18.261], [1.912, 9.281, 22.06], [5.392, 6.562, 19.762], [5.395, 2.602, 18.245], [7.158, 4.355, 23.892], [0.236, 8.054, 16.412], [3.654, 4.352, 23.894], [0.16, 8.164, 22.34], [5.406, 5.502, 23.458], [8.906, 4.021, 22.077], [8.974, 10.332, 18.265], [3.663, 9.59, 23.878], [8.91, 0.24, 23.466], [0.125, 9.122, 18.496], [5.405, 4.022, 22.082], [0.16, 4.355, 23.887], [7.16, 8.161, 22.344], [3.72, 3.863, 18.465], [0.157, 6.794, 23.812], [5.403, 6.749, 21.866], [3.678, 2.648, 20.188], [8.916, 6.438, 19.783], [5.415, 9.279, 22.063], [1.91, 6.754, 21.862], [1.369, 0.2, 17.871], [7.042, 3.792, 16.435], [7.155, 1.536, 23.849], [0.162, 9.592, 23.878], [0.159, 1.536, 23.839], [8.899, 1.175, 19.807], [3.662, 8.162, 22.342], [7.155, 6.795, 23.82], [7.171, 3.942, 18.525], [3.682, 7.87, 20.211], [5.339, 5.192, 18.128], [1.998, 7.969, 18.273], [8.902, 6.751, 21.863], [7.164, 9.591, 23.883], [3.582, 5.321, 19.86], [3.654, 7.016, 16.116], [3.448, 9.684, 16.4], [1.909, 5.502, 23.451], [0.176, 7.887, 20.179], [7.155, 2.908, 22.375], [0.153, 2.629, 20.125], [7.21, 9.116, 18.41], [8.907, 5.502, 23.453], [7.111, 5.375, 19.991], [7.165, 7.87, 20.164], [5.412, 0.24, 23.467], [1.913, 1.498, 21.886], [0.04, 3.846, 18.417], [8.91, 9.279, 22.061], [1.913, 0.24, 23.464], [7.153, 0.081, 19.977], [1.837, 1.258, 19.752], [3.779, 9.155, 18.287], [8.918, 5.038, 18.266], [6.771, 1.305, 16.349], [8.158, 10.118, 13.49], [6.462, 6.867, 12.01], [9.383, 5.59, 15.526], [1.305, 1.601, 16.352], [8.741, 7.437, 16.037], [0.212, 0.054, 20.084], [6.734, 5.354, 14.307], [1.791, 5.279, 17.856], [1.705, 6.616, 16.292], [5.866, 10.344, 14.602], [4.04, 8.908, 14.723], [0.727, 1.015, 14.545], [2.002, 2.68, 18.224], [7.105, 6.639, 16.822], [8.387, 4.004, 14.885], [5.491, 5.896, 16.058], [8.081, 7.701, 14.008], [5.573, 10.437, 18.086], [1.483, 5.495, 14.688], [8.731, 2.524, 18.317], [3.002, 2.109, 15.569], [1.931, 5.969, 12.121]]}, "structure_after_r2SCAN": {"cell_angstrom": [10.5, 10.5, 29.0], "elements": "Si O Si Si Si O O Si O O Si O O O O O Si O Si O O O O Si O Si Si O O O O Si O O O Si Si Si O O O Si Si Si Si O Si O O O O O O Si O O Si O O O O O O O O O Si O O Si O O Hf Hf O O O O Hf O Hf O O O O O O O Hf O O O O Hf Hf O O O Hf Hf O O Hf Hf O O O Hf O O O O O O O Hf Hf O Hf O O O O O O O O Hf O Hf O Hf Hf O O Hf O Hf O Hf O Hf Hf O Nd Nd O O Zr Zr O O O Zr O Zr O O O Zr Zr O O O O O O", "tags": "00010100000110000111010101100011010000111011011010101100001101001110101121222121112211121121222212212221221122112221221111221112121121122122111111111111111111111111111", "positions_angstrom": [[4.517, 4.554, 6.097], [3.075, 4.313, 6.79], [4.161, 9.939, 6.114], [0.79, 9.736, 11.247], [8.043, 7.101, 6.18], [4.528, 0.646, 10.06], [4.951, 3.144, 5.441], [3.866, 0.668, 8.595], [1.1, 3.578, 8.457], [8.564, 9.489, 8.546], [5.426, 1.963, 6.458], [7.31, 0.648, 9.89], [9.806, 1.695, 12.343], [9.339, 2.092, 8.185], [1.422, 2.11, 6.35], [8.844, 5.83, 5.583], [1.598, 0.598, 6.93], [6.052, 0.603, 12.126], [5.06, 0.672, 13.416], [8.188, 9.388, 11.421], [9.036, 8.365, 6.242], [3.468, 4.045, 13.29], [6.899, 2.22, 7.023], [6.908, 6.837, 13.454], [2.257, 0.732, 8.409], [5.547, 7.395, 10.77], [8.599, 10.071, 10.042], [7.51, 6.721, 7.677], [4.508, 1.939, 7.811], [8.569, 0.456, 6.288], [4.074, 7.407, 11.436], [2.565, 7.435, 12.006], [5.689, 4.797, 7.204], [4.314, 4.087, 15.888], [2.621, 10.382, 5.895], [6.006, 6.187, 7.976], [9.541, 4.578, 6.299], [8.461, 1.982, 6.804], [5.811, 8.936, 10.352], [5.685, 6.323, 9.557], [1.637, 0.587, 11.748], [9.264, 9.726, 7.078], [1.996, 4.734, 13.036], [3.878, 3.199, 14.605], [1.624, 3.633, 6.904], [3.714, -0.144, 13.292], [0.534, 0.777, 12.936], [5.227, 0.574, 5.643], [10.253, 10.246, 10.132], [0.638, 4.596, 6.04], [1.059, 3.552, 12.435], [5.017, 7.252, 7.255], [-0.061, 3.25, 16.25], [5.958, 0.043, 10.569], [9.304, 4.631, 7.932], [4.519, 5.859, 5.106], [5.155, 7.275, 5.629], [0.322, 10.137, 7.123], [10.471, 9.71, 12.718], [2.526, 7.91, 13.559], [6.736, 7.377, 5.245], [7.747, 9.438, 16.183], [4.384, 8.617, 5.208], [4.37, 9.854, 7.754], [1.648, 8.399, 11.038], [9.774, 3.544, 10.41], [10.0, 3.302, 11.998], [8.979, 3.137, 5.782], [5.578, 7.389, 14.268], [10.008, 3.449, 8.817], [5.097, 2.181, 14.112], [9.07, 4.137, 12.98], [3.684, 3.006, 22.178], [1.936, 6.648, 19.554], [8.927, 1.595, 21.693], [3.686, 1.634, 23.653], [1.936, 4.124, 21.876], [3.597, 0.239, 19.49], [0.185, 3.009, 22.174], [7.08, 2.736, 20.056], [5.459, 1.321, 19.58], [8.228, 1.917, 14.746], [5.432, 1.595, 21.692], [3.681, 6.893, 23.624], [0.26, 5.466, 19.758], [9.006, 7.895, 18.067], [5.418, 8.044, 18.085], [1.939, 9.38, 21.864], [5.419, 6.662, 19.56], [5.427, 2.677, 18.048], [7.184, 4.454, 23.697], [0.296, 8.19, 16.222], [3.68, 4.451, 23.699], [0.187, 8.264, 22.145], [5.432, 5.602, 23.262], [8.932, 4.121, 21.882], [9.046, 10.425, 18.104], [3.69, 9.69, 23.683], [8.937, 0.339, 23.27], [0.184, 9.211, 18.29], [5.432, 4.122, 21.887], [0.186, 4.454, 23.691], [7.187, 8.26, 22.149], [3.745, 3.954, 18.243], [0.183, 6.894, 23.616], [5.43, 6.849, 21.67], [3.69, 2.763, 19.968], [8.92, 6.564, 19.6], [5.441, 9.378, 21.868], [1.936, 6.853, 21.666], [1.424, 0.313, 17.679], [7.093, 3.907, 16.294], [7.181, 1.636, 23.654], [0.188, 9.691, 23.683], [0.186, 1.635, 23.644], [8.956, 1.258, 19.62], [3.688, 8.261, 22.146], [7.181, 6.894, 23.625], [7.201, 4.029, 18.397], [3.714, 7.967, 20.022], [5.387, 5.256, 17.953], [2.04, 8.086, 18.102], [8.928, 6.85, 21.667], [7.191, 9.69, 23.688], [3.588, 5.432, 19.614], [3.652, 6.905, 15.911], [3.526, 9.659, 16.22], [1.936, 5.602, 23.255], [0.193, 7.99, 19.984], [7.181, 3.007, 22.18], [0.214, 2.748, 19.942], [7.252, 9.251, 18.187], [8.934, 5.601, 23.257], [7.122, 5.481, 19.834], [7.209, 7.978, 19.961], [5.439, 0.339, 23.272], [1.94, 1.597, 21.691], [0.065, 4.003, 18.267], [8.936, 9.379, 21.865], [1.939, 0.34, 23.269], [7.191, 0.191, 19.775], [1.874, 1.376, 19.552], [3.814, 9.235, 18.133], [8.918, 5.143, 18.125], [6.556, 1.469, 16.12], [8.178, 10.195, 13.53], [6.608, 6.88, 11.884], [9.64, 5.754, 15.542], [1.201, 1.701, 16.186], [8.812, 7.533, 15.9], [0.281, 0.162, 19.905], [6.968, 5.378, 14.189], [1.731, 5.396, 17.637], [1.649, 6.615, 15.963], [5.899, 10.291, 14.506], [4.059, 8.761, 14.599], [0.562, 0.876, 14.51], [1.991, 2.804, 17.977], [7.129, 6.734, 16.645], [8.706, 3.982, 14.972], [5.628, 5.825, 15.859], [8.15, 7.793, 13.895], [5.614, 10.555, 17.88], [1.567, 5.302, 14.474], [8.788, 2.64, 18.18], [2.78, 2.204, 15.193], [2.024, 5.91, 11.927]]}, "notes_on_the_results": {"known_limit": "Where our DFT code holds a lanthanide's 4f shell in the core, it uses pslibrary's PAW files with an added f projector. That projector was set by agreement with VASP, so a repeat in VASP isn't wholly independent. "}, "run_times": ["melt and quench of 2 cells with the learned potential PET-MAD, 64 runs (167 atoms): 2,151 to 5,577 s each on 4 vCPUs (AMD EPYC, Intel Xeon).", "r²SCAN relaxation in our DFT code, 128 runs (167 atoms): 138 to 775 s each on 16 vCPUs (AMD EPYC, Intel Xeon).", "HSE06 single point in our DFT code, 4 runs (167 atoms): 468 to 963 s each on 16 vCPUs (AMD EPYC, Intel Xeon)."]}